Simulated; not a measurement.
{"formula": "BaRh2Ga2", "space_group": "Fddd", "property": "Bader charges", "method": {"name": "r²SCAN, with Bader's analysis of the density", "program": "our DFT code", "known_error": "In our tests on over 100 crystals, our DFT code's and VASP's mean charges of an element differed by 0.01 e in the median, and by about 0.3 e at most, in perchlorates, where our DFT code's match a calculation with all the electrons."}, "notes": ["A Bader charge is not an oxidation state: in a salt it's usually smaller, and in an alloy it also counts how the atoms share the space.", "Our own script averages the atoms' charges, and gives any maximum of the density on a bond between two like atoms of a non-metal or metalloid to those atoms.", "Electrons between the atoms, as in an electride, count as an atom's unless the density has a maximum there."], "caution": "The crystal's structure or ground state is in some doubt; see the notes after the results.", "structure": {"origin_choice": 2, "cell": {"a": 6.045, "b": 10.695, "c": 13.329}, "sites": [["Ba", "8a", 0.125, 0.125, 0.125], ["Rh", "16g", 0.125, 0.125, 0.5051], ["Ga", "16f", 0.125, 0.449, 0.125]], "relaxed_in": "r²SCAN", "starting_structure": "a calculated one, made by putting other elements into a structure from the Materials Project or the Crystallography Open Database and relaxing it with the learned potential PET-OMat"}, "values": {"mean_charges_e": {"Ba": 1.32, "Rh": -0.86, "Ga": 0.2}, "mean_basin_volumes_Å3": {"Ba": 26.1, "Rh": 22.9, "Ga": 17.9}}, "ground_state": {"method": "r²SCAN", "program": "our DFT code", "energy_above_hull_meV_per_atom": 0, "magnetic_order": "none"}, "notes_on_the_results": {"notes": ["The remaining notes are on the crystal's structure and ground state.", "The ground state's bands, in r²SCAN, touch or overlap only slightly, and that functional can close a real gap."]}, "run_times": {"this_property": ["Our DFT code, r²SCAN single point with Bader charges (10 atoms, 8×8×8 k-mesh): 19 s on 16 vCPUs (AMD EPYC)."]}}